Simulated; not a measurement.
{"formula": "HgCd3Cl8", "space_group": "R-3m", "property": "doping limits", "method": {"name": "r²SCAN+rVV10 supercells of the charged native defects, at one k-point, corrected for their size, and set against HSE06's band edges", "program": "VASP 6.6.1, with our DFT code for the band edges and the permittivity, and pydefect 0.10.1 for the correction", "known_error": "Where two crystals' limits differed by 0.75 eV or more, the one with the lower value had reached the higher measured carrier density in 26 of 26 p-type pairs, mostly against three oxides, and 36 of 47 n-type ones, and in wide gaps the limits can be too hopeful by 0.7 eV or more."}, "notes": ["The limits are from vacancies of Hg, Cd and Cl; interstitial Hg, Cd and Cl; the antisites Cl on Hg, Cl on Cd, Hg on Cl and Cd on Cl. Net charges are in brackets, with any spin. With its electrons paired, each is taken at its usual charges, or, if it has none, at growing charges of both signs, up to one that is too great for it, and beyond 4 only as far as its ions' full charges lead. Unpaired electrons are tried where one of those states has a level for them. A listed state needn't be the defect's stable one anywhere in the gap, and at a high charge may include carriers that the host traps beside it. The supercell has 48 atoms, and its images lie 10.6 Å apart. There, at one mean-value k-point, away from Γ, VASP relaxed 82 defect structures with PBEsol, and then, with r²SCAN+rVV10, each defect's best at each charge that it held. A relaxation stops, often at its first step in the second functional, once it is predicted to gain under 4 meV more in the first or 8 meV in the second, and that gain is counted. One that runs out of steps may have up to 50 meV left. The size correction (after Kumagai and Oba) uses a static permittivity of 4.0 to 8.5 by axis.", "A limit is the Fermi level at which the first of these native defects costs nothing, and says nothing of whether a dopant dissolves or is shallow. The growth may be as rich in Cl as the element is at 0 K, and isn't limited by the hot gas.", "The remaining notes are on the crystal's structure and ground state.", "The gap of a halide in r²SCAN+rVV10 is typically 25 to 35% too narrow, by our tests."], "caution": "Some of these results are doubtful; see the notes after them.", "structure": {"cell": {"a": 7.7, "c": 17.432}, "sites": [["Hg", "3a", 0, 0, 0], ["Cd", "9e", 0.5, 0, 0], ["Cl", "6c", 0, 0, 0.2511], ["Cl", "18h", 0.1641, 0.8359, 0.5838]], "relaxed_in": "r²SCAN+rVV10", "starting_structure": "a calculated one from the Alexandria database"}, "values": {"host_band_gap_eV": 3.78, "p_type_limit_above_valence_band_eV": null, "n_type_limit_below_conduction_band_eV": 0.8, "growth_for_these_limits": "the best for each doping"}, "ground_state": {"method": "r²SCAN+rVV10", "program": "our DFT code", "energy_above_hull_meV_per_atom": 8, "magnetic_order": "none"}, "notes_on_the_results": {"notes": ["Aligned by the mean electrostatic potential, HSE06's valence-band top lies 0.55 eV below r²SCAN+rVV10's, and its conduction-band bottom 0.35 eV above r²SCAN+rVV10's, whose gap is 2.88 eV with the supercell's settings. These values leave out spin–orbit coupling, which narrows the ground state's gap by 0.04 eV. The chemical potentials are bounded by the crystal's competing phases, calculated in our DFT code with r²SCAN+rVV10 at 0 K. Any lower form of its own formula is ignored. These energies put the crystal 8 meV per atom above its competing phases of other formulas, which is within the functional's error, so it is taken as level with them, which narrows the chemical potentials' range or fixes them.", "p-type limit: not settled, since the whole cell rearranged around one form of Cd on Cl (3+), which might pin first. The structures that did settle put it at 0.30 eV or more, counted from the valence-band top into the gap. With the Fermi level at that value, interstitial Cd (2+) costs nothing. This is with chemical potentials, counted from the elements at 0 K, of −2.53 eV for Hg, −4.29 eV for Cd and 0.00 eV for Cl, in equilibrium with Cl₂, solid CdCl₂ from the Materials Project and solid HgCl₂ from the Materials Project.", "In that growth, with the Fermi level at the valence-band top, the formation energies, in the order in which the donors would pin it, are −0.60 eV for interstitial Cd (2+), −0.24 eV for interstitial Cl (+), −0.48 eV for interstitial Hg (2+), 0.72 eV for Cd on Cl (3+), 0.25 eV for the Cl vacancy (+), 0.88 eV for Cl on Cd (3+), 0.53 eV for Cl on Cd (+), 1.06 eV for Cl on Cd (2+, spin 1/2), 0.54 eV for Cl on Hg (+), 1.93 eV for Hg on Cl (2+, spin 1/2), 2.26 eV for Cd on Cl (2+, spin 1/2), 1.76 eV for interstitial Hg (+, spin 1/2), 2.13 eV for interstitial Cd (+, spin 1/2), 2.27 eV for Hg on Cl (+) and 3.17 eV for Cd on Cl (+). Where a defect costs more at a greater charge, by these energies it never takes that charge with the Fermi level in the gap. For Hg on Cl (3+) there is only a rough estimate from PBEsol, by which it would pin the Fermi level later. Interstitial Cd (2+) has 6 Cl at 2.60 Å.", "n-type limit: 0.80 eV, counted from the conduction-band bottom into the gap. With the Fermi level there, the Cd vacancy (2−) costs nothing. This is with chemical potentials, counted from the elements at 0 K, of −0.42 eV for Hg, −2.17 eV for Cd and −1.06 eV for Cl, in equilibrium with solid CdCl₂ from the Materials Project, solid HgCl₂ from the Materials Project and solid HgCl from the Materials Project.", "In that growth, with the Fermi level at the conduction-band bottom, the formation energies, in the order in which the acceptors would pin it, are −1.61 eV for the Cd vacancy (2−), −1.58 eV for the Hg vacancy (2−), −0.72 eV for Cl on Cd (3−), −0.29 eV for Cl on Hg (3−), −0.04 eV for the Cl vacancy (−), 0.51 eV for Cl on Cd (2−, spin 1/2), 0.62 eV for Cl on Hg (2−, spin 1/2), 1.98 eV for Hg on Cl (3−), 1.57 eV for Hg on Cl (2−, spin 1/2), 0.79 eV for the Cd vacancy (−, spin 1/2), 0.84 eV for interstitial Cl (−), 3.48 eV for Cd on Cl (3−), 1.19 eV for Cl on Cd (−), 1.29 eV for Cl on Hg (−), 1.40 eV for Hg on Cl (−), 1.47 eV for the Hg vacancy (−, spin 1/2) and 3.30 eV for Cd on Cl (−). Where a defect costs more at a greater charge, by these energies it never takes that charge with the Fermi level in the gap. For a lower form of Hg on Cl (3−) there is only a rough estimate from PBEsol, by which it would pin the Fermi level later. Around the Cd vacancy (2−), its 6 nearest Cl (at first 2.64 Å away) move about 0.2 Å outwards.", "HSE06 often falls short in a gap this wide. DD-RSH-CAM, a hybrid whose exact exchange follows the crystal's screening in r²SCAN, puts the band edges 5.4 eV apart, by our DFT code and without spin–orbit coupling. With its edges in place of HSE06's, the same defects would give an n-type limit of 1.44 eV. In our tests on four oxides and nitrides, published n-type limits lay within about 0.2 eV of DD-RSH-CAM's, and three p-type ones between the two hybrids'.", "Interstitial Cl (2+), Cl on Hg (3+) and Cl on Hg (2+) are left out, since each doesn't hold that charge here, and takes electrons from the valence band or from distant atoms. Cd on Cl (2−) is left out, since it doesn't hold that charge here, and gives electrons to the conduction band or to distant atoms. Whether a defect holds a charge was tested only in PBEsol or r²SCAN, so a state that is left out might be held with the Fermi level between r²SCAN's band edge and HSE06's. A hole or an electron in a wide orbital that is made of a band's own states is taken to move with that band's edge from r²SCAN to HSE06. The formation energies above include that change, which is 0.55 eV for Cl on Cd (2+, spin 1/2) and 0.55 eV for the Hg vacancy (−, spin 1/2)."]}, "run_times": {"this_property": ["Our DFT code, r²SCAN single point, 2 runs (12 atoms): 9 s (50 k-points) and 17 s (5×5×5 k-mesh) on 4 vCPUs (Intel Xeon).", "Our DFT code, r²SCAN single point with band energies, 3 runs (12 atoms): from 5 s (50 k-points, bands at 4 k-points) to 10 s (50 k-points, bands at 49 k-points) on 4 vCPUs, summing to 23 s.", "Our DFT code, HSE06 single point with band energies (12 atoms, 50 k-points, bands at 1 k-point): 35 s on 16 vCPUs (AMD EPYC).", "Our DFT code, r²SCAN DFPT Γ-point phonons, permittivity and Born charges with their ground state (12 atoms, 4×4×4 k-mesh, further k-points of its own for the field's response): 29 s on 16 vCPUs (AMD EPYC).", "pydefect, finite-size charge corrections, 114 runs: 2 to 4 s each on 4 vCPUs, summing to 4.5 min.", "Our DFT code, r²SCAN DFPT permittivity and Born charges with their ground state (12 atoms, 4×4×4 k-mesh, further k-points of its own for the field's response): 24 s on 16 vCPUs (Intel Xeon).", "Our DFT code, RPA@r²SCAN dielectric matrix at one q-point with its ground state (12 atoms, 4 k-points, 1,245 empty bands, 150 eV screening cutoff): 19 s on 16 vCPUs (AMD EPYC).", "Our DFT code, DD-RSH-CAM single point (12 atoms, 50 k-points): 88 s on 16 vCPUs (Intel Xeon).", "Our DFT code, DD-RSH-CAM's screened stand-in single point with band energies (12 atoms, 50 k-points, bands at 1 k-point): 78 s on 16 vCPUs (Intel Xeon).", "Its runs, timed or not, include those on the perfect crystal, and any on an element, but not those behind its hull of competing phases."]}}